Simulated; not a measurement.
{"subject": "Diffusion of In in place of Cu, with one Cu vacancy, along the (112)[1-10] symmetric tilt boundary of CuAl2 (θ phase)", "series": ["Vacancies, alone or with a guest, diffusing along the (112)[1-10] symmetric tilt boundary of CuAl2 (θ phase), in which the moving element changes", "Diffusion of In in place of Cu, with one Cu vacancy, along grain boundaries of CuAl2 (θ phase), in which the boundary changes"], "method": "Plane-wave PAW r²SCAN, at a cutoff of 450 eV, with no spin–orbit coupling, zero-point energy, tunnelling or entropy. The periodic cell has 138 sites and one defect, 9.8 Å from its images. Its size is fixed, as are the atoms at its second boundary, 12.1 Å away. The perfect crystal's cell has 96 sites, and meshes that are about as dense. A learned potential proposed the defect's forms and the hops between them, some of several atoms at once, within about 4.5 Å of the boundary. An optimiser of ours then relaxed on r²SCAN's forces the forms that might be lowest, and the forms and saddles of the lowest routes, aiming at 0.03 eV/Å, on 6 k-points and with a Gaussian smearing of 0.25 eV. Those runs had no spin. It passed by those of the host's hops that the potential, corrected by the case's DFT results, put about 0.3 eV or more under their route's top. For some lesser hop it found only a path that stays under the route's top, and no saddle. Hops in which atoms pass from site to site in a ring round the cell, or that take an antisite about half its width from the rest of the defect, were left out. Each relaxed hop was traced from end to end, in steps that move no atom by more than about 1 Å, so a short one may have no points but its ends and its top. No frequencies were calculated. Each energy is a single point on 31 k-points, with a search for lower electronic states, extrapolated from a smearing of 0.15 eV. There the program solves a few k-points and interpolates to the rest, and the search's trials take a coarser mesh. The other methods are such single points on r²SCAN's deciding structures, on 31 k-points, scaled to their own volume of CuAl2: PBEsol (360 eV, lengths × 1.0011) and RPBE (360 eV, lengths × 1.0199). Lengths, charges and moments are r²SCAN's. A route is a chain of hops that carries In on without end, at least partly along the named direction, and its migration barrier is its highest point over that defect's lowest form. A guest and its vacancy or extra atom travel together, within about half the cell's width, so routes on which they part are left out. Of the host's atoms only Cu was sent from site to site, so forms and routes with antisites weren't sought, though any that turned up count. They could raise or lower the barrier. Each migration barrier counts from the lowest state in its own cell, so where the boundary binds the mover it can have a higher one than the crystal and still carry more.", "known_errors": "In random cases without a gap, a second search, twice as hard and on another potential, changed the easiest direction's value by 0.03 eV on average (2% of the mean value), and by over 0.1 eV in 4 of 32, and the other direction's by 0.02 eV on average (1% of the mean value), and by over 0.1 eV in 3 of 32. In tests, mostly of metals' grain boundaries, a new search in a cell of about twice the area changed the easiest direction's value by 0.15 eV on average (8% of the mean value), and by over 0.1 eV in 7 of 12, and the other direction's by 0.13 eV on average (6% of the mean value), and by over 0.1 eV in 3 of 11. One ordered boundary or interface at 0 K isn't a real one, which is more disordered and has many routes. ", "lab_check": "Too few measurements could be compared to pass or fail our migration barriers in conducting compounds. The mean error of r²SCAN was 1.56 eV for 3 loosely measured activation energies of guests in films of TiN (205% of their size, with all of ours too high). Such measurements disagree widely, and a film may have open gaps between its grains.", "clean_boundary": {"method": "r²SCAN", "crystal": "θ phase", "disorientation_deg": 59.03, "energy_J_m2": 0.232, "excess_volume_A": 0.06, "roomiest_hole_radius_A": 2.33, "roomiest_hole_radius_in_the_bulk_A": 1.85, "repeat_in_coincidence_cells": 2, "found_by": "A search of 14,672 trials on interatomic potentials, ranked by the learned PET-MAD, varied the grains' slide, the boundary's number of atoms and its repeat, at the crystal's composition. r²SCAN relaxed the lowest candidates, and this is the lowest of those that ended soundly, or the simplest that ties with it."}, "doubts": ["At the boundary a lone Cu vacancy's lowest route passes through antisites in r²SCAN. Those weren't sought systematically beside the guest, so the guest's barrier may be too high, and its values don't compare with that vacancy's.", "Some of these results are doubtful; see the notes after them."], "in_the_perfect_crystal": [{"defect": "In in place of Cu, with one Cu vacancy", "searched": {"PET-MAD": {"starts": 111, "forms": 51, "paths": 204}, "r²SCAN": {"forms": 16, "paths": 12, "further_tops_looked_at": 4}}, "forms": [{"form": "A", "In": {"neighbours_A": {"Cu": [2.55, 2.72], "Al": [2.82, 2.84, 2.85, 2.89, 3.02, 3.1, 3.12, 3.12, 3.17]}, "next_atom_beyond_those_A": 3.36, "Voronoi_volume_A3": 18.3, "from_the_nearest_Cu_site_A": 2.26, "Bader_charge_e": -0.24}, "antisites": ["Al on Cu, 4.9 Å from the empty site", "In on Al, 2.6 Å from the empty site"], "element_of_the_empty_site": "Cu", "emptiest_Cu_site_before_it_was_emptied": {"neighbours_A": {"Cu": [2.4, 2.4], "Al": [2.56, 2.56, 2.56, 2.56, 2.56, 2.56, 2.56, 2.56]}, "next_atom_beyond_those_A": 4.24, "Voronoi_volume_A3": 12.1}, "nearest_atom_to_that_site_now_A": 0.03, "In_to_that_A": 2.85, "host_atoms_well_off_their_sites": 1, "over_the_lowest_form_eV": {"r²SCAN": 0.0}}, {"form": "B", "In": {"neighbours_A": {"Cu": [2.54, 2.82], "Al": [2.73, 2.83, 2.91, 2.95, 2.99, 3.03, 3.09, 3.14, 3.17, 3.25]}, "next_atom_beyond_those_A": 3.38, "Voronoi_volume_A3": 18.2, "from_the_nearest_Cu_site_A": 2.33, "Bader_charge_e": -0.3}, "antisites": ["Al on Cu, 4.2 Å from the empty site", "In on Al, 2.6 Å from the empty site"], "element_of_the_empty_site": "Cu", "emptiest_Cu_site_before_it_was_emptied": {"neighbours_A": {"Cu": [2.4, 2.4], "Al": [2.56, 2.56, 2.56, 2.56, 2.56, 2.56, 2.56, 2.56]}, "next_atom_beyond_those_A": 4.24, "Voronoi_volume_A3": 12.1}, "nearest_atom_to_that_site_now_A": 0.04, "In_to_that_A": 2.69, "host_atoms_well_off_their_sites": 1, "over_the_lowest_form_eV": {"r²SCAN": 0.01}}, {"form": "C", "In": {"neighbours_A": {"Cu": [2.57, 2.67, 2.74], "Al": [2.83, 2.87, 2.96, 2.98, 3.07, 3.09, 3.14, 3.16, 3.17, 3.23, 3.34]}, "next_atom_beyond_those_A": 4.0, "Voronoi_volume_A3": 17.8, "from_the_nearest_Cu_site_A": 2.39, "Bader_charge_e": -0.16}, "antisites": ["Al on Cu, 6.5 Å from the empty site", "In on Al, 2.6 Å from the empty site"], "element_of_the_empty_site": "Cu", "emptiest_Cu_site_before_it_was_emptied": {"neighbours_A": {"Cu": [2.4, 2.4], "Al": [2.56, 2.56, 2.56, 2.56, 2.56, 2.56, 2.56, 2.56]}, "next_atom_beyond_those_A": 4.24, "Voronoi_volume_A3": 12.1}, "nearest_atom_to_that_site_now_A": 0.01, "In_to_that_A": 5.66, "host_atoms_well_off_their_sites": 1, "over_the_lowest_form_eV": {"r²SCAN": 0.07}}, {"form": "D", "In": {"neighbours_A": {"Cu": [2.57, 2.63, 2.69], "Al": [2.76, 2.87, 2.91, 3.0, 3.11, 3.12, 3.2]}, "next_atom_beyond_those_A": 3.25, "Voronoi_volume_A3": 18.6, "from_the_nearest_Cu_site_A": 2.36}, "antisites": ["Al on Cu, 2.6 Å from the empty site", "Al on Cu, 4.2 Å from the empty site", "In on Al, 2.9 Å from the empty site"], "element_of_the_empty_site": "Al", "emptiest_Cu_site_before_it_was_emptied": {"neighbours_A": {"Cu": [2.4, 2.4], "Al": [2.56, 2.56, 2.56, 2.56, 2.56, 2.56, 2.56, 2.56]}, "next_atom_beyond_those_A": 4.24, "Voronoi_volume_A3": 12.1}, "nearest_atom_to_that_site_now_A": 0.06, "In_to_that_A": 2.73, "host_atoms_well_off_their_sites": 2, "over_the_lowest_form_eV": {"r²SCAN": 0.76}}], "main_hops": [{"hop": 1, "between_forms": ["A", "B"], "atoms_that_move_A": [["Cu", 2.39]], "Cu_at_the_top": {"neighbours_A": {"Al": [2.31, 2.43, 2.45, 2.89, 2.92, 2.94, 2.95], "In": [2.51]}, "next_atom_beyond_those_A": 3.44, "Voronoi_volume_A3": 15.7}, "top_over_its_two_ends_eV": {"r²SCAN": [1.0, 0.99]}, "top_over_the_lowest_form_eV": {"r²SCAN": 1.0}}, {"hop": 2, "between_forms": ["B", "one that isn't listed"], "atoms_that_move_A": [["Al", 2.42], ["In", 2.33]], "In_at_the_top": {"neighbours_A": {"Cu": [2.44, 2.52], "Al": [2.71, 2.74, 2.75, 2.76, 2.78, 2.88, 2.91, 2.94]}, "next_atom_beyond_those_A": 3.88, "Voronoi_volume_A3": 15.8}, "top_over_the_lowest_form_eV": {"r²SCAN": 1.01}}, {"hop": 3, "between_forms": ["D", "D"], "atoms_that_move_A": [["In", 2.33]], "In_at_the_top": {"neighbours_A": {"Cu": [2.46, 2.46]}, "next_atom_beyond_those_A": 2.87, "Voronoi_volume_A3": 20.1, "Bader_charge_e": 0.07}, "top_over_its_two_ends_eV": {"r²SCAN": [0.34, 0.34]}, "top_over_the_lowest_form_eV": {"r²SCAN": 1.1}}], "lowest_route_in_any_direction": {"hops_in_a_repeat": 11, "repeat_A": 4.8, "highest_hop": 3, "migration_barrier_eV": {"r²SCAN": 1.1, "PBEsol": 1.23, "RPBE": 1.03}}}], "at_the_boundary": [{"defect": "In in place of Cu, with one Cu vacancy", "searched": {"PET-MAD": {"starts": 716, "forms": 604, "paths": 595}, "r²SCAN": {"forms": 76, "paths": 51, "further_tops_looked_at": 21}}, "forms": [{"form": "A", "In": {"height_A": 0.78, "neighbours_A": {"Cu": [2.65, 2.77, 3.01], "Al": [2.76, 2.95, 2.98, 3.02, 3.05, 3.11, 3.15, 3.19, 3.21, 3.31, 3.38]}, "next_atom_beyond_those_A": 3.82, "Voronoi_volume_A3": 18.8, "from_the_nearest_Cu_site_A": 2.38}, "antisites": ["In on Al, 3.4 Å from the empty site"], "atoms_between_sites": ["Al", "Al", "Al", "Al", "Al"], "element_of_the_empty_site": "Cu", "emptiest_Cu_site_before_it_was_emptied": {"height_A": 0.07, "neighbours_A": {"Al": [2.41, 2.54, 2.56, 2.61, 2.66, 2.69, 2.83, 2.87, 2.92], "Cu": [2.5, 2.89]}, "next_atom_beyond_those_A": 3.44, "Voronoi_volume_A3": 13.9}, "nearest_atom_to_that_site_now_A": 1.57, "In_to_that_A": 3.39, "host_atoms_well_off_their_sites": 4, "over_the_lowest_form_eV": {"r²SCAN": 0.0}}, {"form": "B", "In": {"height_A": 1.93, "neighbours_A": {"Cu": [2.56, 2.67], "Al": [2.75, 2.77, 2.79, 2.87, 3.06, 3.09, 3.21, 3.21]}, "next_atom_beyond_those_A": 3.31, "Voronoi_volume_A3": 18.9, "from_the_nearest_Cu_site_A": 2.06}, "antisites": ["Al on Cu, 3.9 Å from the empty site", "In on Al, 2.4 Å from the empty site"], "element_of_the_empty_site": "Cu", "emptiest_Cu_site_before_it_was_emptied": {"height_A": 1.89, "neighbours_A": {"Al": [2.46, 2.5, 2.52, 2.59, 2.61, 2.61, 2.62, 2.7, 3.18], "Cu": [2.5, 2.89]}, "next_atom_beyond_those_A": 3.93, "Voronoi_volume_A3": 13.3}, "nearest_atom_to_that_site_now_A": 0.11, "In_to_that_A": 2.8, "host_atoms_well_off_their_sites": 1, "over_the_lowest_form_eV": {"r²SCAN": 0.51}}, {"form": "C", "In": {"height_A": 0.86, "neighbours_A": {"Al": [2.71, 2.8, 2.83, 2.9, 3.01, 3.06, 3.18, 3.18, 3.33], "Cu": [2.76, 2.78, 3.0]}, "next_atom_beyond_those_A": 3.72, "Voronoi_volume_A3": 18.8, "from_the_nearest_Cu_site_A": 0.75}, "antisites": ["Al on Cu, 2.5 Å from the empty site"], "atoms_between_sites": ["Cu", "In"], "element_of_the_empty_site": "Al", "emptiest_Cu_site_before_it_was_emptied": {"height_A": 1.85, "neighbours_A": {"Al": [2.49, 2.52, 2.52, 2.56, 2.56, 2.61, 2.68, 2.76, 2.94], "Cu": [2.53, 2.72]}, "next_atom_beyond_those_A": 3.91, "Voronoi_volume_A3": 13.0}, "nearest_atom_to_that_site_now_A": 0.22, "In_to_that_A": 3.37, "host_atoms_well_off_their_sites": 1, "over_the_lowest_form_eV": {"r²SCAN": 0.7}}, {"form": "D", "In": {"height_A": 1.83, "neighbours_A": {"Al": [2.68, 2.72, 2.74, 2.76, 2.83, 2.83, 2.99, 3.09, 3.15], "Cu": [2.69]}, "next_atom_beyond_those_A": 3.4, "Voronoi_volume_A3": 17.5, "from_the_nearest_Cu_site_A": 0.49}, "emptiest_Cu_site_before_it_was_emptied": {"height_A": 0.03, "neighbours_A": {"Al": [2.43, 2.46, 2.58, 2.59, 2.62, 2.66, 2.77], "Cu": [2.48, 2.72]}, "next_atom_beyond_those_A": 3.1, "Voronoi_volume_A3": 13.8}, "nearest_atom_to_that_site_now_A": 2.05, "In_to_that_A": 3.73, "over_the_lowest_form_eV": {"r²SCAN": 0.71}}, {"form": "E", "In": {"height_A": 0.25, "neighbours_A": {"Cu": [2.59, 2.64, 2.72], "Al": [2.69, 2.72, 2.85, 2.9, 2.97, 3.06, 3.11]}, "next_atom_beyond_those_A": 3.65, "Voronoi_volume_A3": 18.0, "from_the_nearest_Cu_site_A": 2.46}, "antisites": ["Al on Cu, 2.5 Å from the empty site", "In on Al, 2.6 Å from the empty site"], "element_of_the_empty_site": "Cu", "emptiest_Cu_site_before_it_was_emptied": {"height_A": 0.07, "neighbours_A": {"Al": [2.41, 2.54, 2.56, 2.61, 2.66, 2.69, 2.83, 2.87, 2.92], "Cu": [2.5, 2.89]}, "next_atom_beyond_those_A": 3.44, "Voronoi_volume_A3": 13.9}, "nearest_atom_to_that_site_now_A": 0.32, "In_to_that_A": 2.86, "host_atoms_well_off_their_sites": 1, "over_the_lowest_form_eV": {"r²SCAN": 0.83}}, {"form": "F", "In": {"height_A": 1.5, "neighbours_A": {"Cu": [2.55, 3.06], "Al": [2.6, 2.76, 2.78, 2.81, 2.86, 2.87, 2.89, 2.92]}, "next_atom_beyond_those_A": 3.69, "Voronoi_volume_A3": 17.9, "from_the_nearest_Cu_site_A": 0.25}, "emptiest_Cu_site_before_it_was_emptied": {"height_A": 0.07, "neighbours_A": {"Al": [2.41, 2.54, 2.56, 2.61, 2.66, 2.69, 2.83, 2.87, 2.92], "Cu": [2.5, 2.89]}, "next_atom_beyond_those_A": 3.44, "Voronoi_volume_A3": 13.9}, "nearest_atom_to_that_site_now_A": 2.2, "In_to_that_A": 2.27, "over_the_lowest_form_eV": {"r²SCAN": 0.85}}, {"form": "G", "In": {"height_A": 1.42, "neighbours_A": {"Cu": [2.63, 2.68], "Al": [2.65, 2.66, 2.74, 2.84, 2.87, 2.88, 2.91, 2.92, 3.17]}, "next_atom_beyond_those_A": 3.89, "Voronoi_volume_A3": 16.1, "from_the_nearest_Cu_site_A": 0.16}, "emptiest_Cu_site_before_it_was_emptied": {"height_A": 0.07, "neighbours_A": {"Al": [2.41, 2.54, 2.56, 2.61, 2.66, 2.69, 2.83, 2.87, 2.92], "Cu": [2.5, 2.89]}, "next_atom_beyond_those_A": 3.44, "Voronoi_volume_A3": 13.9}, "nearest_atom_to_that_site_now_A": 2.19, "In_to_that_A": 4.97, "over_the_lowest_form_eV": {"r²SCAN": 1.05}}, {"form": "H", "In": {"height_A": 1.67, "neighbours_A": {"Cu": [2.61, 2.75, 3.21], "Al": [2.64, 2.7, 2.88, 2.88, 2.89, 2.92, 2.97, 2.98]}, "next_atom_beyond_those_A": 3.76, "Voronoi_volume_A3": 17.3, "from_the_nearest_Cu_site_A": 0.38}, "emptiest_Cu_site_before_it_was_emptied": {"height_A": 0.07, "neighbours_A": {"Al": [2.41, 2.54, 2.56, 2.61, 2.66, 2.69, 2.83, 2.87, 2.92], "Cu": [2.5, 2.89]}, "next_atom_beyond_those_A": 3.44, "Voronoi_volume_A3": 13.9}, "nearest_atom_to_that_site_now_A": 0.85, "In_to_that_A": 2.73, "host_atoms_well_off_their_sites": 2, "over_the_lowest_form_eV": {"r²SCAN": 1.81}}], "main_hops": [{"hop": 1, "between_forms": ["D", "B"], "atoms_that_move_A": [["Al", 2.87], ["In", 2.63]], "In_at_the_top": {"height_A": 0.81, "neighbours_A": {"Al": [2.6, 2.65, 2.67, 2.78, 2.82], "Cu": [2.73]}, "next_atom_beyond_those_A": 3.2, "Voronoi_volume_A3": 20.3}, "top_over_its_two_ends_eV": {"r²SCAN": [1.33, 1.52]}, "top_over_the_lowest_form_eV": {"r²SCAN": 2.03}}, {"hop": 2, "between_forms": ["E", "F"], "atoms_that_move_A": [["Al", 3.08], ["In", 2.63]], "In_at_the_top": {"height_A": 1.64, "neighbours_A": {"Cu": [2.52, 2.81], "Al": [2.61, 2.66, 2.68, 2.74, 2.77, 2.82, 2.91, 3.02]}, "next_atom_beyond_those_A": 3.93, "Voronoi_volume_A3": 16.4}, "top_over_its_two_ends_eV": {"r²SCAN": [1.28, 1.26]}, "top_over_the_lowest_form_eV": {"r²SCAN": 2.11}}, {"hop": 3, "between_forms": ["H", "one that isn't listed"], "atoms_that_move_A": [["Al", 2.77], ["Al", 0.83], ["In", 0.81]], "In_at_the_top": {"height_A": 1.57, "neighbours_A": {"Cu": [2.54, 2.79, 3.02], "Al": [2.63, 2.83, 2.86, 2.89, 2.92, 2.94, 3.01, 3.15]}, "next_atom_beyond_those_A": 3.86, "Voronoi_volume_A3": 18.3}, "top_over_the_lowest_form_eV": {"r²SCAN": 2.21}}, {"hop": 4, "between_forms": ["H", "F"], "atoms_that_move_A": [["Cu", 2.81], ["Al", 1.98]], "Cu_at_the_top": {"height_A": 1.58, "neighbours_A": {"Al": [2.39, 2.46, 2.48, 2.58, 2.63, 2.71, 2.85], "Cu": [2.98]}, "next_atom_beyond_those_A": 3.25, "Voronoi_volume_A3": 16.0}, "top_over_its_two_ends_eV": {"r²SCAN": [0.44, 1.4]}, "top_over_the_lowest_form_eV": {"r²SCAN": 2.25}}, {"hop": 5, "between_forms": ["one that isn't listed", "one that isn't listed"], "atoms_that_move_A": [["Cu", 3.13], ["Cu", 1.06]], "Cu_at_the_top": {"height_A": 1.04, "neighbours_A": {"Al": [2.38, 2.44, 2.47, 2.48, 2.76, 2.85], "In": [2.63]}, "next_atom_beyond_those_A": 3.04, "Voronoi_volume_A3": 15.9}, "top_over_the_lowest_form_eV": {"r²SCAN": 2.34}}, {"hop": 6, "between_forms": ["C", "G"], "atoms_that_move_A": [["Cu", 3.86], ["Al", 2.32], ["Cu", 0.95]], "Cu_at_the_top": {"height_A": 0.46, "neighbours_A": {"Al": [2.31, 2.33, 2.37, 2.37, 2.38, 2.44], "In": [2.66]}, "next_atom_beyond_those_A": 3.64, "Voronoi_volume_A3": 13.1}, "top_over_its_two_ends_eV": {"r²SCAN": [1.73, 1.38]}, "top_over_the_lowest_form_eV": {"r²SCAN": 2.43}}], "lowest_route_along_[1-10]": {"hops_in_a_repeat": 30, "repeat_A": {"[1-10]": 8.49, "[11-1]": 4.88}, "highest_hop": 6, "migration_barrier_eV": {"r²SCAN": 2.43, "PBEsol": 2.36, "RPBE": 2.09}}, "lowest_route_along_[11-1]": {"hops_in_a_repeat": 26, "repeat_A": {"[1-10]": 0.0, "[11-1]": 9.75}, "highest_hop": 4, "migration_barrier_eV": {"r²SCAN": 2.25, "PBEsol": 2.21, "RPBE": 1.95}}}], "result": {"in the perfect crystal": {"migration_barrier_eV": {"r²SCAN": 1.1, "PBEsol": 1.23, "RPBE": 1.03}}, "along [1-10]": {"migration_barrier_eV": {"r²SCAN": 2.43, "PBEsol": 2.36, "RPBE": 2.09}}, "along [11-1]": {"migration_barrier_eV": {"r²SCAN": 2.25, "PBEsol": 2.21, "RPBE": 1.95}}, "segregation_energy_eV_negative_if_bound": {"r²SCAN": -1.05, "PBEsol": -1.06, "RPBE": -0.9}, "easiest_top_over_the_lowest_state_in_the_perfect_crystal_eV": {"r²SCAN": 1.2, "PBEsol": 1.15, "RPBE": 1.05}, "easiest_direction_less_the_perfect_crystal_eV": {"r²SCAN": 1.15, "PBEsol": 0.98, "RPBE": 0.92}, "agreement": "The methods agree on the sign. In r²SCAN, PBEsol and RPBE the migration barrier is higher along the boundary. They span 0.23 eV, or 20% of the largest.", "with_the_segregation_energy_counted": {"about": "That difference plus the segregation energy is the change in the activation energy of the flux that this defect carries, while it's dilute and in equilibrium with the perfect crystal. A strongly bound one soon fills its sites, and then gains less. Another defect may carry more.", "easiest_direction_less_the_perfect_crystal_eV": {"r²SCAN": 0.1, "PBEsol": -0.08, "RPBE": 0.02}, "agreement": "The methods disagree on the sign. In PBEsol that flux has a lower activation energy along the boundary. In r²SCAN that flux has a higher activation energy along the boundary. In RPBE the difference is within 0.05 eV of zero. They span 0.18 eV, or 180% of the largest."}, "log10_rates": {"about": "The common logarithm of (kT/h) exp(−E/kT), per second, with that migration barrier as E. The prefactor is assumed, and entropies and correlation are left out, so it may be off by a few powers of ten. It's for a defect that is already there.", "at_100_C": {"easiest direction": {"r²SCAN": -17.5, "PBEsol": -17.0, "RPBE": -13.4, "spread": 4.1}, "perfect crystal": {"r²SCAN": -2.0, "PBEsol": -3.7, "RPBE": -1.0, "spread": 2.7}}, "at_400_C": {"easiest direction": {"r²SCAN": -3.7, "PBEsol": -3.4, "RPBE": -1.5, "spread": 2.2}, "perfect crystal": {"r²SCAN": 4.9, "PBEsol": 3.9, "RPBE": 5.4, "spread": 1.5}}}}, "structures": {"of": "In in place of Cu, with one Cu vacancy, at the boundary, relaxed in r²SCAN", "cell_A": [[8.4873, 4.8752, 0.0], [0.0, 9.7504, 0.0], [0.0, 0.0, 24.1337]], "boundary_at_z_A": 12.07, "symbols": "Al Al Al Al Al Al Al Al Al Al Al Al Al Al Al Cu Cu Cu Cu Cu Cu Cu Cu Cu Cu Cu Al Al Al Al Al Al Al Al Al Al Al Al Al Al Al Al Al Al Al Al Al Al Al Al Al Al Al Al Al Al Al Al Al Al Al Al Al Al Al Al Al Al Al Al Al Al Al Al Al Al Al Al Al Al Al Al Al Al Al Al Al Al Al Al Al Al Al Al Al Al Al Al Al Al Al Al Al Cu Cu Cu Cu Cu Cu Cu Cu Cu Cu Cu Cu Cu Cu Cu Cu Cu Cu Cu Cu Cu Cu Cu Cu Cu Cu Cu Cu Cu Cu Cu Cu Cu In", "lowest_form_A": [[5.26, 6.21, 0.24], [5.37, 11.35, 0.3], [1.02, 3.48, 0.87], [1.04, 8.43, 1.06], [6.68, 4.68, 1.79], [3.84, 9.62, 1.83], [6.82, 9.65, 1.85], [3.94, 4.65, 1.85], [4.6, 9.84, 22.17], [7.44, 8.48, 22.81], [7.35, 13.24, 23.09], [3.24, 3.05, 23.46], [3.14, 7.98, 23.46], [8.26, 5.86, 23.91], [8.46, 10.73, 23.94], [2.21, 10.49, 0.03], [5.4, 8.66, 0.21], [7.33, 7.24, 1.54], [7.44, 12.09, 1.56], [3.24, 7.19, 1.64], [3.24, 2.31, 1.65], [5.28, 12.27, 22.18], [5.28, 7.36, 22.19], [1.08, 7.25, 22.24], [1.07, 2.35, 22.29], [2.49, 5.52, 24.07], [1.13, 5.88, 2.39], [1.08, 1.1, 2.4], [5.35, 12.14, 3.08], [5.32, 7.3, 3.09], [8.25, 13.34, 3.77], [8.25, 8.44, 3.79], [2.42, 3.55, 3.82], [2.43, 8.42, 3.81], [5.35, 4.74, 4.46], [5.35, 9.63, 4.46], [1.09, 1.24, 5.21], [1.11, 6.11, 5.22], [6.7, 7.29, 5.86], [6.71, 12.17, 5.87], [3.99, 7.28, 5.88], [4.0, 2.41, 5.88], [1.1, 8.46, 6.51], [1.11, 3.58, 6.53], [5.36, 4.92, 7.28], [5.36, 9.82, 7.28], [8.24, 11.0, 7.97], [8.26, 6.13, 7.92], [2.46, 11.0, 7.96], [2.44, 6.12, 7.96], [5.36, 7.28, 8.59], [5.36, 12.16, 8.64], [1.12, 8.57, 9.28], [1.09, 3.8, 9.33], [6.67, 9.86, 9.96], [6.74, 4.99, 9.93], [4.0, 9.83, 9.97], [4.06, 5.04, 9.94], [1.12, 6.18, 10.82], [1.1, 1.25, 10.54], [5.39, 12.92, 11.4], [5.38, 7.83, 11.33], [0.11, 8.76, 11.81], [2.4, 3.93, 11.81], [2.92, 8.58, 12.25], [3.29, 1.5, 12.44], [7.4, 11.21, 12.68], [1.59, 9.95, 14.02], [5.17, 9.71, 13.52], [4.68, 4.8, 13.72], [1.8, 5.07, 14.06], [-0.26, 3.92, 11.96], [7.44, 8.63, 14.58], [7.38, 13.39, 14.51], [3.15, 2.42, 15.2], [3.11, 7.32, 15.18], [0.14, 1.32, 15.98], [0.19, 6.17, 15.92], [6.02, 11.0, 15.88], [5.97, 6.13, 15.85], [3.12, 9.84, 16.54], [3.14, 4.98, 16.56], [7.36, 13.38, 17.32], [7.36, 8.5, 17.33], [1.78, 7.33, 17.96], [1.79, 2.44, 17.97], [4.49, 7.34, 17.95], [4.5, 12.21, 17.96], [7.36, 6.15, 18.61], [7.37, 11.02, 18.61], [3.13, 9.7, 19.36], [3.13, 4.83, 19.38], [0.2, 3.6, 20.01], [0.21, 8.48, 20.02], [6.03, 3.66, 20.04], [6.02, 8.54, 20.06], [3.13, 7.37, 20.69], [3.13, 2.48, 20.7], [7.37, 5.94, 21.38], [7.38, 10.93, 21.4], [1.72, 4.74, 21.92], [1.75, 9.65, 21.93], [4.55, 4.92, 22.08], [7.45, 6.05, 3.74], [7.49, 10.94, 3.8], [3.23, 6.02, 3.8], [3.22, 10.91, 3.83], [7.47, 4.85, 5.85], [7.48, 9.73, 5.87], [3.22, 9.72, 5.89], [3.23, 4.84, 5.88], [7.48, 13.4, 7.96], [7.47, 8.55, 7.95], [3.23, 8.53, 7.95], [3.23, 3.67, 7.98], [3.28, 2.45, 10.12], [3.24, 7.38, 10.1], [7.47, 7.36, 10.11], [7.46, 12.21, 10.17], [3.23, 6.17, 12.33], [1.07, 7.4, 13.61], [1.15, 2.61, 13.59], [5.12, 7.28, 13.68], [5.29, 12.14, 13.68], [0.98, 8.56, 15.88], [1.03, 3.66, 15.89], [5.23, 8.57, 15.8], [5.25, 3.66, 15.84], [1.0, 9.76, 17.96], [1.01, 4.89, 17.96], [5.24, 4.89, 17.95], [5.24, 9.76, 17.95], [1.0, 1.22, 20.04], [1.0, 6.1, 20.03], [5.25, 6.13, 20.05], [5.25, 10.99, 20.06], [7.35, 6.12, 12.85]], "top_of_the_easiest_route_A": [[5.26, 6.21, 0.24], [5.37, 11.35, 0.3], [1.02, 3.48, 0.87], [1.04, 8.43, 1.06], [6.68, 4.68, 1.79], [3.84, 9.62, 1.83], [6.82, 9.65, 1.85], [3.94, 4.65, 1.85], [4.6, 9.84, 22.17], [7.44, 8.48, 22.81], [7.35, 13.24, 23.09], [3.24, 3.05, 23.46], [3.14, 7.98, 23.46], [8.26, 5.86, 23.91], [8.46, 10.73, 23.94], [2.21, 10.49, 0.03], [5.4, 8.66, 0.21], [7.33, 7.24, 1.54], [7.44, 12.09, 1.56], [3.24, 7.19, 1.64], [3.24, 2.31, 1.65], [5.28, 12.27, 22.18], [5.28, 7.36, 22.19], [1.08, 7.25, 22.24], [1.07, 2.35, 22.29], [2.49, 5.52, 24.07], [1.13, 5.88, 2.38], [1.09, 1.1, 2.4], [5.35, 12.13, 3.07], [5.33, 7.29, 3.08], [8.26, 13.32, 3.76], [8.26, 8.42, 3.78], [2.42, 3.53, 3.8], [2.44, 8.4, 3.8], [5.36, 4.74, 4.44], [5.36, 9.61, 4.45], [1.1, 1.22, 5.2], [1.12, 6.08, 5.21], [6.72, 7.27, 5.85], [6.72, 12.14, 5.86], [4.02, 7.25, 5.85], [4.03, 2.38, 5.84], [1.12, 8.43, 6.46], [1.11, 3.57, 6.51], [5.38, 4.88, 7.26], [5.37, 9.78, 7.29], [8.26, 10.96, 7.96], [8.26, 6.09, 7.91], [2.48, 10.93, 7.89], [2.48, 6.06, 7.94], [5.4, 7.24, 8.51], [5.38, 12.12, 8.57], [1.15, 8.47, 9.18], [1.13, 3.77, 9.32], [6.7, 9.82, 9.94], [6.73, 4.85, 9.88], [3.99, 9.75, 9.99], [3.92, 4.79, 10.02], [1.18, 6.07, 10.79], [1.2, 1.19, 10.4], [5.23, 12.07, 11.35], [5.4, 6.74, 11.14], [0.57, 8.76, 11.7], [-0.1, 3.94, 11.9], [3.18, 8.43, 12.25], [2.74, 3.26, 12.2], [7.64, 11.35, 12.78], [7.8, 6.17, 12.49], [2.03, 10.16, 13.91], [4.76, 4.36, 13.59], [1.76, 5.07, 13.97], [5.54, 9.65, 12.43], [7.41, 9.1, 14.53], [7.42, 13.72, 14.54], [3.01, 2.59, 15.34], [3.08, 7.36, 15.43], [0.22, 1.34, 15.85], [0.19, 6.32, 15.88], [5.92, 11.04, 15.81], [6.07, 6.06, 16.09], [3.15, 9.9, 16.57], [3.14, 5.02, 16.6], [7.37, 13.39, 17.3], [7.35, 8.51, 17.35], [1.76, 7.39, 17.98], [1.75, 2.49, 17.97], [4.48, 7.36, 18.02], [4.47, 12.22, 17.99], [7.37, 6.16, 18.64], [7.36, 11.06, 18.6], [3.12, 9.72, 19.38], [3.11, 4.84, 19.4], [0.19, 3.62, 20.01], [0.21, 8.51, 20.02], [6.04, 3.66, 20.08], [6.02, 8.56, 20.07], [3.13, 7.39, 20.7], [3.12, 2.49, 20.7], [7.37, 5.94, 21.4], [7.38, 10.93, 21.41], [1.71, 4.75, 21.92], [1.75, 9.65, 21.93], [4.53, 4.93, 22.09], [7.46, 6.04, 3.74], [7.5, 10.93, 3.79], [3.23, 6.01, 3.79], [3.22, 10.9, 3.82], [7.49, 4.83, 5.84], [7.48, 9.7, 5.86], [3.25, 9.69, 5.86], [3.24, 4.81, 5.86], [7.49, 13.35, 7.92], [7.5, 8.52, 7.95], [3.27, 8.47, 7.93], [3.24, 3.62, 7.91], [3.24, 2.39, 9.99], [3.26, 7.26, 10.06], [7.53, 7.3, 10.1], [7.52, 12.2, 10.22], [4.51, 11.55, 13.65], [6.75, 3.96, 12.22], [3.28, 5.91, 12.28], [1.31, 7.48, 13.66], [0.9, 2.66, 13.74], [1.03, 8.69, 15.81], [0.94, 3.78, 15.9], [5.28, 8.55, 15.92], [5.23, 3.66, 15.86], [1.0, 9.8, 17.95], [0.99, 4.94, 17.96], [5.22, 4.86, 18.03], [5.24, 9.81, 17.98], [1.0, 1.24, 20.04], [0.99, 6.12, 20.03], [5.25, 6.14, 20.08], [5.25, 11.0, 20.08], [5.33, 7.23, 13.73]]}, "notes_on_the_results": {"doubts": ["For In in place of Cu, with one Cu vacancy, at the boundary: in this narrow cell it can travel through its periodic image, by a closed row of displaced atoms or by leaving a part of itself behind, which is no lone defect's route. Such forms, and the hops whose proposed paths do so, were set aside. ", "For In in place of Cu, with one Cu vacancy, at the boundary: its lowest form has an atom on another element's site, and might come apart. Such forms weren't sought systematically, so other cells may have one that was missed. In r²SCAN, at the relaxations' settings, it lies 0.28 eV under the lowest relaxed form with none, from which its barriers would be that much lower. The relaxed hops of its routes don't pass that form, so its barriers assume equilibrium between the forms, and leaving it may take more.", "For In in place of Cu, with one Cu vacancy, at the boundary: its route along [1-10] passes a form with an atom on another element's site, and such routes weren't sought systematically.", "For In in place of Cu, with one Cu vacancy, at the boundary: its route along [11-1] passes a form with an atom on another element's site, and such routes weren't sought systematically.", "For In in place of Cu, with one Cu vacancy, in the perfect crystal: its lowest form has an atom on another element's site, and might come apart. Such forms weren't sought systematically, so other cells may have one that was missed. In r²SCAN, at the relaxations' settings, it lies 0.76 eV under the lowest relaxed form with none, from which its barriers would be that much lower.", "For In in place of Cu, with one Cu vacancy, in the perfect crystal: its route in any direction passes a form with an atom on another element's site, and such routes weren't sought systematically."]}, "run_times": ["search for forms and paths on the learned potential PET-MAD, 4 runs (95 to 137 atoms): 21 to 5,180 s each on 16 vCPUs (AMD EPYC, Intel Xeon).", "r²SCAN relaxations of forms, paths and saddles in the DFT code, 43 runs (95 to 137 atoms): 12 to 189 s each on one H100.", "force constants on the learned potential PET-MAD, from which DFT's optimiser starts, 34 runs (95 to 137 atoms): 25 to 347 s each on 8 vCPUs (AMD EPYC, AMD EPYC 9755, Intel Xeon).", "search for forms and paths on the learned potential PET-MAD, 30 runs (95 to 137 atoms): 2 to 2,347 s each on 8 vCPUs (AMD EPYC, Intel Xeon).", "r²SCAN single point, with a search for lower electronic states, in the DFT code, 14 runs (137 atoms): 28 to 40 s each on one H100.", "PBEsol stresses of the perfect crystal, for its lattice, in the DFT code (6 atoms): 51 s on 16 vCPUs (AMD EPYC).", "PBEsol single point, with a search for lower electronic states, in the DFT code, 4 runs (137 atoms): 15 to 26 s each on one H100.", "RPBE stresses of the perfect crystal, for its lattice, in the DFT code (6 atoms): 49 s on 16 vCPUs (AMD EPYC).", "RPBE single point, with a search for lower electronic states, in the DFT code, 5 runs (137 to 138 atoms): 16 to 26 s each on one H100.", "r²SCAN single point, with a search for lower electronic states, in the DFT code (138 atoms): 25 s on one H200.", "PBEsol single point, with a search for lower electronic states, in the DFT code (138 atoms): 15 s on one H200.", "r²SCAN relaxations of forms, paths and saddles in the DFT code, 14 runs (95 atoms): 92 to 490 s each on 8 vCPUs (AMD EPYC 9755).", "r²SCAN single point, with a search for lower electronic states, in the DFT code, 8 runs (95 to 96 atoms): 247 to 471 s each on 8 vCPUs (AMD EPYC, AMD EPYC 9755).", "PBEsol single point, with a search for lower electronic states, in the DFT code, 4 runs (95 to 96 atoms): 120 to 205 s each on 8 vCPUs (AMD EPYC, AMD EPYC 9755).", "RPBE single point, with a search for lower electronic states, in the DFT code, 4 runs (95 to 96 atoms): 129 to 203 s each on 8 vCPUs (AMD EPYC, AMD EPYC 9755)."]}